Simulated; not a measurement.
{"formula": "Te2SeO7", "space_group": "Pmn2_1", "property": "point defect", "of": {"defect": "O vacancy", "site": ["O", "4b", 0.1588, 0.431, 0.2363]}, "method": {"name": "DD-RSH-CAM supercell at one k-point, with the atoms held where r²SCAN+rVV10 left them after a search in PBEsol, and corrected for its size", "program": "VASP 6.6.1, with our DFT code for the band gap and the permittivities, and pydefect 0.10.1 for the correction", "known_error": "Seven anion vacancies' levels were 0.2 eV from measured ones on average."}, "notes": ["Only the nearest neighbours are listed, so longer bonds may be left out.", "In our tests on nine oxides of Zn, Cd or main-group metals, DD-RSH-CAM's gap was always wider than the measured one, by 0.7 eV on average. So this gap may be too wide, and levels may lie nearer one edge or both than is given.", "The remaining notes are on the crystal's structure and ground state.", "The gap in r²SCAN+rVV10 is typically 20 to 30% too narrow, by our tests."], "caution": "Some of these results are doubtful; see the notes after them.", "structure": {"cell": {"a": 8.577, "b": 7.371, "c": 4.768}, "sites": [["Te", "4b", 0.2062, 0.1709, 0], ["Se", "2a", 0, 0.4595, 0.4315], ["O", "2a", 0, 0.103, 0.1293], ["O", "2a", 0, 0.3027, 0.6792], ["O", "2a", 0, 0.6649, 0.5561], ["O", "4b", 0.1588, 0.431, 0.2363], ["O", "4b", 0.2147, 0.9165, 0.8469]], "relaxed_in": "r²SCAN+rVV10", "starting_structure": "a calculated one from the Open Quantum Materials Database"}, "values": {"host_band_gap_eV": 5.86, "stable_charges": null, "transition_levels": [{"charges": "+2/0", "above_valence_band_eV": null, "below_conduction_band_eV": null}]}, "ground_state": {"method": "r²SCAN+rVV10", "program": "our DFT code", "energy_above_hull_meV_per_atom": 37, "magnetic_order": "none"}, "notes_on_the_results": {"notes": ["Charges from +2 to 0 were calculated, in a supercell of 80 atoms whose images lie 11.3 Å apart. There, at one mean-value k-point, away from Γ, VASP relaxed eight defect structures with PBEsol, and then, with r²SCAN+rVV10, the best at each charge that the defect held. A relaxation stops, often at its first step in the second functional, once it is predicted to gain under 4 meV more in the first or 8 meV in the second, and that gain is counted. One that runs out of steps may have up to 50 meV left. The size correction (after Kumagai and Oba) uses a static permittivity of 12.2 to 15.3 by axis. Of two sites it is on the one that is lowest at a charge of +2, by 0.94 eV in PBEsol. Its other charges were started only there, and on another site its levels may differ. Of the five sites that O has, only three were calculated.", "VASP then ran DD-RSH-CAM on two of the defect's structures and on the perfect cell, with the atoms held. Those are the states that were stable in r²SCAN or might become so, and the hybrid hasn't tested any other charge. The valence-band top is the perfect cell's highest level, moved by r²SCAN's step from its k-point to the true top, and the gap of 5.9 eV is DD-RSH-CAM's by our DFT code. These values leave out spin–orbit coupling, which narrows the ground state's gap by 0.04 eV. DD-RSH-CAM's share of exact exchange falls from 100% at short range to 25% at long range, which is the inverse of the crystal's electronic permittivity, and is half way between at 0.4 Å.", "As the Fermi level rises through the gap, the defect's charge seems to go from +2 to 0. (+2/0) isn't settled: at a charge of +1, the search for a trapped electron found only one that has at most a quarter of its orbital on any one atom, and whose depth this method can't give. Such a carrier can still be a small polaron that one atom shares with its neighbours. By r²SCAN or r²SCAN+rVV10, with the self-interaction taken out, most that we examined had over two thirds of their orbital on seven atoms. Whatever that state's energy, the charges +2 and 0 cross 1.90 eV above the valence-band top and 3.97 eV below the conduction-band bottom. The charge of 0 may not be stable at all, since the state at a charge of +1 may lie lower. No negative state was found to be stable in the gap.", "Counting from the valence-band top, the study from r²SCAN+rVV10's energies, in HSE06's gap of 4.5 eV, has (+2/0) unsettled at 1.04 eV. Not all of that study's levels are settled.", "At a charge of +2, one O atom nearby moves 1.2 Å, and then has 1 Se at 1.83 Å and 1 Te at 1.93 Å, while one other O atom moves 0.7 Å. At a charge of 0, its nearest Se (at first 1.66 Å away) moves about 0.2 Å inwards.", "At a charge of +2, DD-RSH-CAM leaves a force of 2.4 eV/Å, net of any in the perfect cell, on an atom, so that state might gain up to some tenths of an eV by relaxing.", "It didn't settle on every site, so a lower one may have been missed. No run was made at a negative charge, since the search stops where PBEsol shows no level of the defect's own for more electrons, so such a state isn't ruled out."]}, "run_times": {"this_property": ["Our DFT code, r²SCAN DFPT permittivity and Born charges with their ground state (20 atoms, 45 k-points, further k-points of its own for the field's response): 19 s on 16 vCPUs (AMD EPYC).", "Our DFT code, RPA@r²SCAN dielectric matrix at one q-point with its ground state (20 atoms, 2 k-points, 1,257 empty bands, 150 eV screening cutoff): 36 s on 16 vCPUs (AMD EPYC).", "Our DFT code, DD-RSH-CAM single point (20 atoms, 24 k-points): 78 s on 16 vCPUs (AMD EPYC).", "Our DFT code, DD-RSH-CAM's screened stand-in single point with band energies (20 atoms, 24 k-points, bands at 4 k-points): 1.9 min on 16 vCPUs (AMD EPYC).", "Our DFT code, r²SCAN single point, 2 runs (20 atoms): 11 s (45 k-points) and 34 s (144 k-points) on 4 vCPUs (Intel Xeon).", "Our DFT code, r²SCAN single point with band energies, 2 runs (20 atoms, 45 k-points): 14 s (bands at 47 k-points) and 17 s (bands at 64 k-points) on 16 vCPUs (AMD EPYC).", "Our DFT code, r²SCAN single point with band energies, 2 runs (20 atoms): 16 s (72 k-points, bands at 4 k-points) and 23 s (45 k-points, bands at 10 k-points) on 4 vCPUs (AMD EPYC).", "Our DFT code, HSE06 single point with band energies (20 atoms, 24 k-points, bands at 4 k-points): 1.8 min on 16 vCPUs (AMD EPYC).", "Our DFT code, r²SCAN DFPT Γ-point phonons, permittivity and Born charges with their ground state (20 atoms, 45 k-points, further k-points of its own for the field's response): 56 s on 16 vCPUs (AMD EPYC).", "pydefect, finite-size charge corrections, 12 runs: 2 to 3 s each on 4 vCPUs (AMD EPYC), summing to 29 s.", "Its runs, timed or not, include those on the perfect crystal, and the semilocal search for the defect's structures."]}}